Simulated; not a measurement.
{"formula": "ScPSe4", "space_group": "C2/m", "property": "band gap", "method": {"name": "HSE06, without phonons or spin–orbit coupling, but for the values that name the coupling", "program": "dft", "known_error": "In our tests on 150 semiconductors to which it gave 1 to 4 eV, HSE06 missed the measured gap by 0.3 eV on average, and was up to about 1 eV too narrow in ionic ones."}, "notes": ["HSE06's band edges were sought on its k-mesh, at points where the ground state's bands lie at or near their edges, and where its own levels pointed to a narrower gap. So a place that symmetry doesn't fix is usually taken from those bands, and is only rough.", "Coordinates of k are in the reciprocal axes of the conventional cell."], "structure": {"cell": {"a": 11.754, "b": 7.956, "c": 6.62, "beta": 91.26}, "sites": [["Sc", "4g", 0, 0.2467, 0], ["P", "4i", 0.1996, 0, 0.8262], ["Se", "4i", 0.1424, 0, 0.1448], ["Se", "4i", 0.3922, 0, 0.785], ["Se", "8j", 0.1308, 0.2254, 0.6799]], "relaxed_in": "r²SCAN+rVV10", "starting_structure": "a calculated one from the Open Quantum Materials Database"}, "values": {"band_gap_eV": 1.51, "gap_type": "indirect", "valence_top_at": "Γ", "conduction_bottom_at": "zone-boundary point k = (0, 0, 0.5)", "least_direct_gap_eV": 1.61, "least_direct_gap_at": "near k = (0, 0, 0.27)", "band_gap_with_spin_orbit_eV": 1.5}, "ground_state": {"method": "r²SCAN+rVV10", "program": "dft", "energy_above_hull_meV_per_atom": 0, "band_gap_eV": 0.98, "magnetic_order": "none"}, "notes_on_the_results": {"notes": ["The gap with spin–orbit coupling is HSE06's, less the 0.01 eV that the coupling takes from the gap in r²SCAN on this structure."]}, "run_times": {"this_property": ["HSE06 single point with band energies (12 atoms, 50 k-points, bands at 5 k-points): 28 s on 16 vCPUs (AMD EPYC).", "r²SCAN single point, 2 runs (12 atoms): 12 s (30 k-points) and 20 s (144 k-points) on 4 vCPUs (AMD EPYC).", "r²SCAN single point with band energies (12 atoms, 30 k-points, bands at 76 k-points): 10 s on 16 vCPUs (AMD EPYC).", "r²SCAN single point with band energies (12 atoms, 30 k-points, bands at 32 k-points): 17 s on 4 vCPUs (AMD EPYC).", "r²SCAN+SOC single point with band energies (12 atoms, 30 k-points, with a search for the band edges over many further k-points): 19 s on 16 vCPUs (AMD EPYC).", "Together these used 18 vCPU-minutes.", "Of these, the runs added for a study of the band edges with spin–orbit coupling (methods run: r²SCAN, r²SCAN+SOC) used 11 vCPU-minutes.", "A calculation may also rest on runs that weren't added for it."]}}